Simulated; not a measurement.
{"formula": "CuGa3P2Se2", "space_group": "P-4m2", "property": "pair of antisites", "of": {"defect": "Cu and Ga on each other's sites", "charge": 0}, "method": {"name": "r²SCAN supercell, relaxed in a fixed cell", "program": "dft", "known_error": "It wasn't checked against measurement; in our tests larger cells changed it by up to 0.52 eV, and may change it by more where the two atoms aren't neighbours or leave their sites."}, "notes": ["Two nearby atoms of unlike elements, from among Cu and Ga, were exchanged in a supercell of 64 atoms that repeats every 11.0 Å, and all atoms were relaxed in the fixed cell.", "Only the neutral defect was calculated, though in a crystal with a gap a charged one may cost less.", "An element's sites are numbered in the order in which the structure lists them.", "The remaining notes are on the crystal's structure and ground state.", "r²SCAN puts Cu's and Ag's filled d levels too high, so such a compound's gap is typically 0.6 to 1.1 eV too narrow, and can close."], "structure": {"cell": {"a": 3.884, "c": 11.143}, "sites": [["Cu", "1a", 0, 0, 0], ["Ga", "1d", 0, 0, 0.5], ["Ga", "2f", 0.5, 0.5, 0.2578], ["P", "2g", 0, 0.5, 0.3783], ["Se", "2g", 0, 0.5, 0.8745]], "relaxed_in": "r²SCAN", "starting_structure": "a calculated one, made by putting other elements into a structure from the Materials Project or the Crystallography Open Database and relaxing it with the learned potential PET-OMat"}, "values": {"energy_to_exchange_two_nearby_atoms_eV": 0.53}, "ground_state": {"method": "r²SCAN", "program": "dft", "energy_above_hull_meV_per_atom": 8, "magnetic_order": "none"}, "notes_on_the_results": {"notes": ["The cheapest pair is Cu–Ga1 (5.57 Å), whose exchange takes 0.53 eV.", "The mean distance to the atoms that were nearest to each site goes from 2.39 to 2.44 Å with Ga on Cu's site (4 Se) and from 2.37 to 2.27 Å with Cu on Ga1's site (4 P).", "The crystal's gap in r²SCAN is 0.85 eV, and the swap leaves no level deep in it, and no free electrons or holes.", "A learned potential (PET-OMat) gave DFT its first guesses, and found no other low minimum by pushing the atoms around this pair, leaving aside any in which it goes back. Also relaxed: Cu–Ga2 (3.97 Å), 0.08 eV higher."]}, "run_times": {"this_property": ["The learned potential PET-OMat, relaxations of a supercell with an antisite pair (64 atoms, 2 defect positions): 38 s on 16 vCPUs (AMD EPYC).", "r²SCAN relaxation in a fixed cell, 3 runs (64 atoms, 8 k-points): from 25 s (5 steps) to 40 s (6 steps) on 16 vCPUs (AMD EPYC), summing to 93 s.", "r²SCAN single point, 6 runs (64 atoms): from 35 s (8 k-points, spin-polarised) to 1.8 min (36 k-points) on 16 vCPUs (AMD EPYC), summing to 5.8 min.", "r²SCAN single point, 2 runs (8 atoms): 8 s (64 k-points) and 17 s (288 k-points) on 4 vCPUs (Intel Xeon).", "Together these used 2.2 vCPU-hours.", "Its runs, timed or not, include those on the perfect crystal."]}}